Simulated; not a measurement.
{"formula": "GaAlP2", "space_group": "P-4m2", "property": "point defect", "of": {"defect": "P vacancy"}, "method": {"name": "r²SCAN supercell at one k-point, searched from several starting structures in PBEsol, corrected for its size, and set against HSE06's band edges", "program": "VASP 6.6.1, with our DFT code for the band edges and the permittivity, and pydefect 0.10.1 for the correction", "known_error": "Seven anion vacancies' levels were 0.6 eV from measured ones on average; formation energies were 0.5 eV off for Schottky and Frenkel pairs, nearly all in halides, and a like calculation of neutral oxygen vacancies was 0.8 eV off."}, "notes": ["Charges from +3 to −3 were calculated, in a supercell of 48 atoms whose images lie 10.2 Å apart. There, at one mean-value k-point, away from Γ, VASP relaxed 19 defect structures with PBEsol, and then, with r²SCAN, the best at each charge that the defect held. A relaxation stops, often at its first step in the second functional, once it is predicted to gain under 4 meV more in the first or 8 meV in the second, and that gain is counted. One that runs out of steps may have up to 50 meV left. The size correction (after Kumagai and Oba) uses a static permittivity of 10.4 to 10.5 by axis.", "The remaining notes are on the crystal's structure and ground state.", "The gap in r²SCAN is typically 20 to 30% too narrow, by our tests."], "caution": "Some of these results are doubtful; see the notes after them.", "values": {"host_band_gap_eV": 2.29, "stable_charges": [3, 1, 0, -1], "further_charges_may_be_stable": true, "transition_levels": [{"charges": "+3/+1", "above_valence_band_eV": 0.24, "below_conduction_band_eV": 2.05}, {"charges": "+1/0", "above_valence_band_eV": 1.47, "below_conduction_band_eV": 0.81}, {"charges": "0/-1", "above_valence_band_eV": 1.56, "below_conduction_band_eV": 0.73}], "formation_energy_with_fermi_level_at_valence_band_top_eV": {"+3": 1.22, "+2": 1.5, "+1": 1.7, "0": 3.17, "-1": 4.73, "-2": 7.13, "-3": 9.51}, "formation_energy_with_fermi_level_in_mid_gap_eV": 2.84, "growth_for_these_energies": {"favours_the_defect": "most", "chemical_potentials_from_elements_at_0_K_eV": {"P": -1.05}, "in_equilibrium_with": ["elemental Ga", "solid AlP from the Materials Project"]}, "opposite_growth": {"chemical_potentials_from_elements_at_0_K_eV": {"P": 0.0}, "in_equilibrium_with": ["elemental P"], "adds_to_formation_energy_eV": 1.05}, "unpaired_electrons": {"+3": 0, "+1": 0, "0": 1, "-1": 0}, "capture_of_a_carrier": {"charge_before": 0, "captures": "hole", "zero_phonon_line_eV": 1.47, "relaxation_energy_eV": 0.41, "mean_phonon_energy_meV": 26, "huang_rhys_factor": 16.2, "classical_barrier_to_nonradiative_capture_eV": 0.68, "emission_peak_if_radiative_eV": 1.06, "emission_width_at_300_K_eV": 0.36}}, "structure": {"cell": {"a": 3.867, "c": 5.464}, "sites": [["Ga", "1a", 0, 0, 0], ["Al", "1c", 0.5, 0.5, 0.5], ["P", "2g", 0, 0.5, 0.2501]], "relaxed_in": "r²SCAN", "starting_structure": "a calculated one from the Materials Project"}, "ground_state": {"method": "r²SCAN", "program": "our DFT code", "energy_above_hull_meV_per_atom": 4, "magnetic_order": "none"}, "notes_on_the_results": {"notes": ["Aligned by the mean electrostatic potential, HSE06's valence-band top lies 0.29 eV below r²SCAN's, and its conduction-band bottom 0.11 eV above r²SCAN's, whose gap is 1.89 eV with the supercell's settings. Unless it is said below, a deep level stays put while those edges move, so its depth changes by that edge's shift.", "The level (+3/+1) takes more than one electron at once, but there the charge +2 lies 0.03 eV higher, so near that a negative U isn't shown.", "At a charge of +3, its 2 nearest Ga (at first 2.37 Å away) move about 0.55 Å outwards, and its 2 nearest Al (at first 2.37 Å away) move about 0.5 Å outwards. At a charge of +1, its 2 nearest Ga (at first 2.37 Å away) move by up to 0.3 Å outwards and 0.2 Å inwards, and its 2 nearest Al (at first 2.37 Å away) move about 0.05 Å inwards. At a charge of 0, with one unpaired electron and 48% of the atoms' spin on two Ga and one Al, its 2 nearest Ga (at first 2.37 Å away) move about 0.05 Å inwards, and its 2 nearest Al (at first 2.37 Å away) move about 0.3 Å inwards. At a charge of −1, its 2 nearest Ga (at first 2.37 Å away) move about 0.25 Å inwards, and its 2 nearest Al (at first 2.37 Å away) move about 0.3 Å inwards.", "At a charge of −3 it or the atoms near it can rearrange, but the best such structure that was found misses being stable by 0.20 eV where it comes nearest: one Al atom nearby moves 1.1 Å towards the site, and then has 2 Ga at 2.67 Å, 1 Al at 2.68 Å and 3 P at 2.69 to 2.72 Å.", "These energies put the crystal 4 meV per atom above its competing phases of other formulas, which is within the functional's error, so it is taken as level with them, which narrows the chemical potentials' range or fixes them.", "At a charge of 0 the defect can capture a hole from the valence-band top, which frees 1.47 eV. The atoms then move, by 4.6 amu^½ Å in mass-weighted distance, and give 0.41 eV to phonons, so the emission peaks at 1.06 eV. Of that relaxation, 0.06 eV is the correction for the cell's size, mostly for the ions' polarisation beyond it. The motion and its forces are only those within the cell. By the forces that set off that motion, the phonons' mean energy is 26 meV, and so the Huang–Rhys factor is 16. That makes the band 0.24 eV wide at half its height in the cold, and 0.36 eV at 300 K. The two states' parabolas cross 0.68 eV up, which is the classical barrier to capture without light. Any error in HSE06's gap passes into these energies. Stiff modes rule the phonons' mean energy, so the Huang–Rhys factor is a lower bound. In our tests in GaN, this method's emission peaks were 0.15 to 0.9 eV too low.", "That near the valence-band top, and at so high a charge, (+3/+1) may not lie in the gap at all, given the error of the correction for the cell's size.", "The size correction reaches 2.1 eV, so the energy at a charge of −3 is less sure. The level (+3/+1) lies inside r²SCAN's own valence band, and would leave the gap if it moved with that edge to HSE06's. The charge 0 is stable by only 0.04 eV, which is within this method's error, so it may not be stable at all. Only the nearest neighbours are listed, so longer bonds may be left out.", "Another form of this crystal is 1 meV per atom lower, so this one may be unstable to a distortion that this supercell can't hold."]}, "run_times": {"this_property": ["Our DFT code, r²SCAN single point (4 atoms, 108 k-points): 3 s on 4 vCPUs (AMD EPYC 9R45).", "Our DFT code, HSE06 single point with band energies (4 atoms, 108 k-points, bands at 1 k-point): 12 s on 16 vCPUs (Intel Xeon).", "Our DFT code, r²SCAN single point with band energies (4 atoms, 216 k-points, bands at 4 k-points): 5 s on 4 vCPUs (Intel Xeon 6975P-C).", "Our DFT code, r²SCAN DFPT Γ-point phonons, permittivity and Born charges with their ground state (4 atoms, 245 k-points, 700-point k-mesh for the density and further k-points of its own for the field's response): 22 s on 4 vCPUs (Intel Xeon 6975P-C).", "pydefect, finite-size charge corrections, 24 runs: 2 to 3 s each on 4 vCPUs, summing to 49 s.", "Its runs, timed or not, include those on the perfect crystal, and any on an element, but not those behind its hull of competing phases."]}}